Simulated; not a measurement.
{"formula": "BaCrO4", "space_group": "P2_1/c", "property": "spin–orbit splittings at the band edges", "method": {"name": "r²SCAN with spin–orbit coupling", "program": "dft", "known_error": "In our tests on 11 semiconductors with no atom heavier than tellurium, r²SCAN's split-off energies were typically 5% under the measured ones (in Carrier and Wei, arXiv:cond-mat/0403409), while its gaps are usually too narrow, and its spin splittings have had only one test against measurement (Sakano et al., arXiv:1205.3005)."}, "notes": ["The bands, and so the gap, were made self-consistent with spin–orbit coupling, with no atom moved.", "The crystal has an inversion, which with time reversal keeps every level twofold, so no band's spins are split.", "Coordinates of k are in the reciprocal axes of the conventional cell.", "The remaining notes are on the crystal's structure and ground state.", "In a chromate or an alkali metal's vanadate, the gap in r²SCAN can be too wide, as four were by 15 to 23% in our tests."], "structure": {"cell": {"a": 7.006, "b": 7.715, "c": 9.024, "beta": 127.08}, "sites": [["Ba", "4e", 0.1723, 0.1623, 0.2752], ["Cr", "4e", 0.3039, 0.6704, 0.1935], ["O", "4e", 0.1102, 0.669, 0.6216], ["O", "4e", 0.2112, 0.5128, 0.2573], ["O", "4e", 0.3131, 0.6122, 0.0233], ["O", "4e", 0.4251, 0.2298, 0.1353]], "relaxed_in": "r²SCAN", "starting_structure": "a guess, made by putting other elements into another crystal's structure, and relaxing or resizing it with learned potentials"}, "values": {"r²SCAN_gap_without_the_coupling_eV": 3.22, "r²SCAN_gap_with_the_coupling_eV": 3.22, "valence_top_at": "zone-boundary point k = (0.5, 0, 0)", "conduction_bottom_at": "near k = (0.06, 0, −0.38)", "valence_spin_splitting_meV": 0, "valence_spin_splitting_coefficient_α_eV_Å": 0, "conduction_spin_splitting_meV": 0, "conduction_spin_splitting_coefficient_α_eV_Å": 0}, "measured": ["Measured on BaCrO4 (Pnma): band gap 2.6 eV."], "ground_state": {"method": "r²SCAN", "program": "dft", "energy_above_hull_meV_per_atom": 0, "magnetic_order": "none"}, "notes_on_the_results": {"notes": ["Without the coupling, neither edge is a threefold level that lies clear of the other bands, so no split-off energy is given."]}, "run_times": {"this_property": ["r²SCAN+SOC single point with band energies (24 atoms, 24 k-points, with a search for the band edges over many further k-points): 22 s on 16 vCPUs (AMD EPYC)."]}}